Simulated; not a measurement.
{"formula": "Mn3PS8", "space_group": "R-3m", "property": "band gap", "method": {"name": "HSE06, without phonons or spin–orbit coupling", "program": "dft", "known_error": "In our tests on 44 magnetic insulators of 3d metals, HSE06 missed the measured gap, mostly an edge of absorption, by 0.7 eV on average, and was usually too wide."}, "notes": ["Whether the gap is direct is judged in the zone of the magnetic cell, which is twice as large as the crystal's primitive cell and folds its bands.", "HSE06 can hold up moments and open a false gap in a compound that is really a metal, as many with one d electron or a mixed valence are.", "The remaining notes are on the crystal's structure and ground state.", "r²SCAN+rVV10 can choose the wrong magnetic order, or give one to a crystal that really has none."], "values": {"band_gap_eV": 0.3, "gap_type": "indirect", "least_direct_gap_eV": 0.34}, "structure": {"cell": {"a": 6.658, "c": 17.195}, "sites": [["Mn", "9d", 0.5, 0, 0.5], ["P", "3b", 0, 0, 0.5], ["S", "6c", 0, 0, 0.2434], ["S", "18h", 0.1642, 0.8358, 0.5744]], "relaxed_in": "r²SCAN+rVV10", "starting_structure": "a calculated one from the Alexandria database"}, "ground_state": {"method": "r²SCAN+rVV10", "program": "dft", "energy_above_hull_meV_per_atom": 29, "band_gap_eV": 0.41, "magnetic_order": "antiferromagnetic"}, "run_times": {"this_property": ["HSE06 single point with band energies (24 atoms, 25 k-points, bands at 4 k-points, spin-polarised): 63 s on 16 vCPUs (AMD EPYC).", "PBEsol+U single point, 6 runs (24 atoms, 16 k-points, spin-polarised): 10 to 27 s each on 4 vCPUs (AMD EPYC), summing to 94 s.", "PBEsol+U search for the lowest filling of the orbitals (24 atoms, 16 k-points, spin-polarised, light settings): 23 s on 4 vCPUs (AMD EPYC).", "HSE06 single point with band energies (24 atoms, 25 k-points, bands at 4 k-points, spin-polarised): 3.7 min on 32 vCPUs (AMD EPYC).", "Together these used 2.4 vCPU-hours."]}}